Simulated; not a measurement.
{"formula": "Hg4Te3Se", "space_group": "Pmn2_1", "property": "a calculation that gave no result", "of": {"calculation": "the study of a defect", "settings": {"put": "vacancy", "on": "Se", "light": true}}, "method": {"name": "the study of a defect, for the crystal as relaxed in r²SCAN+rVV10", "program": "dft"}, "caution": "The crystal's structure or ground state is in some doubt; see the notes after the results.", "structure": {"cell": {"a": 9.084, "b": 7.853, "c": 7.461}, "sites": [["Hg", "2a", 0, 0.1489, 0], ["Hg", "2a", 0, 0.8268, 0.4817], ["Hg", "4b", 0.2422, 0.6688, 0.006], ["Te", "2a", 0, 0.1616, 0.6225], ["Te", "4b", 0.2481, 0.3293, 0.1262], ["Se", "2a", 0, 0.8292, 0.1235]], "relaxed_in": "r²SCAN+rVV10", "starting_structure": "a calculated one from the Alexandria database"}, "ground_state": {"method": "r²SCAN+rVV10", "program": "dft", "energy_above_hull_meV_per_atom": 16, "magnetic_order": "none"}, "notes_on_the_results": {"notes": ["The crystal has no gap in HSE06, so its defects have no levels.", "The remaining notes are on the crystal's structure and ground state.", "The ground state's bands, in r²SCAN+rVV10, touch or overlap only slightly, and that functional can close a real gap."]}, "run_times": {"this_calculation": ["r²SCAN single point (16 atoms, 3×3×3 k-mesh): 21 s on 4 vCPUs (AMD EPYC).", "r²SCAN single point (16 atoms, 160 k-points): 29 s on 16 vCPUs (AMD EPYC).", "r²SCAN single point with band energies, 3 runs (16 atoms, 96 k-points): from 16 s (bands at 7 k-points) to 47 s (bands at 114 k-points) on 16 vCPUs (AMD EPYC), summing to 83 s.", "HSE06 single point with band energies (16 atoms, 36 k-points, bands at 1 k-point): 3.7 min on 32 vCPUs (AMD EPYC).", "Together these used 2.5 vCPU-hours."]}}